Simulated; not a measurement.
{"reaction": "[PbCl(H₂O)₃]⁺ + Cl⁻ ⇌ [PbCl₂(H₂O)] + 2 H₂O", "what": "Binding of Cl⁻, to give Pb(II) with 2 × chloride, at a net charge of 0", "ligand": {"name": "chloride", "as_a_neutral_molecule": "HCl", "SMILES_without_its_movable_protons,_and_with_its_donors_numbered": "[Cl-:1]"}, "about": "An equilibrium in water at 25 °C and infinite dilution, of the sort that decides what wet etches, cleans and polishes dissolve and keep in solution. A complex here has one central atom, and is given in its lowest form found, with whatever number of bound waters that has. Ions and ligands are crossed to fill series, so many of these species would really precipitate, polymerise or react further, or form too slowly to be seen, and none of that is considered.", "series": ["Binding of Cl⁻, to give M(II) with 2 × chloride, at a net charge of 0", "Binding of L, with a charge of −1, to give Pb(II) with 2 × L, at a net charge of 0", "Binding of Cl⁻, to give Pb(II) with n × chloride, at a net charge of +2 − n"], "method": {"solvent": "There are two models of the water, both inside a continuum. The fuller one gives each solute 12 explicit outer waters, beyond any that are bound to its centre. The other has no outer waters. The continuum has no hydrogen bonds, and hydrates small or highly charged ions too weakly, so without outer waters a reaction that neutralises charge is often too favourable by many powers of ten.", "structures": "The learned potential OrbMol-v2, with a cheap continuum and corrections from DFT, searched the number of bound waters, the donors, the protons' places, the shape and the conformation. The lowest forms were then relaxed in B3LYP-D4 by PySCF, in C-PCM water with SMD's radii, with def2-SVP on H to F, def2-TZVP on heavier atoms (less the main groups' f functions), and diffuse functions on N, chalcogens and halogens. They were ranked by their free energy in ωB97M-V, the main method, less 8 kJ/mol for each bound water, which is our estimate of its gain from outer waters. The lowest was given outer waters, as were any close second and any likely form with one or two more bound waters, which may last only among outer ones. The lowest of those was then taken, by that method and the potential's vibrations, or by DFT's own where those were in doubt. It's used in every method. The model with no outer waters uses the form from which that cluster was begun, which needn't be its own lowest. Except under its clusters, a species is described below as it is with no outer waters.", "outer_waters": "The learned potential searched about 250 arrangements of the outer waters on that form, and B3LYP-D4 relaxed the whole of the likeliest cluster in which the solute keeps its protons and ligands. Its vibrations are from one-sided differences of DFT's forces, less the potential's estimate of their anharmonic error. A solute X has the chemical potential of X(H₂O)₁₂, less that of (H₂O)₁₂ at a twelfth of the liquid's concentration. One minimum so stands for the liquid's many arrangements. Bound waters may come off as it relaxes, which leaves more than 12 outer ones, and those further ones are subtracted at water's own chemical potential. The solute's conformation isn't searched again among the waters, so it may keep an inner hydrogen bond that they would really open. A free ligand, or an ion with only water's ligands, usually has the mean of two or three independent searches. Any CCSD(T) value with outer waters is ωB97M-V's, plus what CCSD(T) changes in the reaction without them, in which each proton is for this counted as H₃O⁺ less H₂O. There is none if a species has another form among the waters.", "free_energies": "All methods share the terms for nuclear motion: a rigid rotor with B3LYP-D4's unscaled harmonic vibrations, from differences of its forces, with Grimme's free-rotor entropy for modes under about 100 cm⁻¹. Small imaginary wavenumbers, which waters' nearly free turns often give, count as real. The terms include the spin's multiplicity and the symmetry number, which for a complex and its clusters is that of its donors on the nearest ideal polyhedron, halved if it's chiral and its ligand isn't. A linear complex has the whole molecule's, if that is larger. Other forms, conformers and orbital degeneracy aren't counted. Solutes are at 1 mol/L, and water is the pure liquid.", "energies": "Final energies are single points by PySCF, in the def2-TZVPD basis with density fitting, in SMD's continuum of water at 25 °C, with SMD18's radii for Br and I and at least 2 Å for each metal. Elements past Kr have def2's scalar-relativistic core potentials, and there is no other relativity, no spin–orbit coupling and no counterpoise correction. The second continuum is C-PCM, with 1.2 times the van der Waals radii (1.32 Å for H, and at least 2.4 Å for metals) and no surface tensions. The values in a vacuum are on the same structures. There most ions with two or more negative charges don't bind their last electrons, which only the basis holds in. CCSD(T) is a composite estimate of its basis limit in a vacuum, with ωB97M-V's solvation energy added: Hartree–Fock in quadruple zeta, MP2's correlation extrapolated from triple and quadruple zeta (both by PySCF), and Psi4's DLPNO-CCSD(T) less its local MP2 in triple zeta, with its normal cut-offs, but for a tight one on pairs and looser ones on triples. The bases are jun-cc-pV(n+d)Z for H, B to F and Al to Cl, cc-pwCVnZ for the d block, and aug-cc-pwCVnZ less its highest diffuse shell for the heavier p block, with core potentials from Cu on. The d block's outer cores and the heavier p block's d shells are correlated, and other cores are frozen. On 14 small reactions of ours, the local approximation was 0.014 eV (0.6% of their mean size) from canonical CCSD(T) on average, and at most 0.04 eV (3%), and bound every complex a little too weakly.", "water": "With outer waters, a water molecule's chemical potential is the step from (H₂O)₁₂ to (H₂O)₁₃, by the means of about 16 searches of each. Without them, it's that of one molecule in the continuum, at 55.34 mol/L.", "properties": "Charges, spins and Wiberg's bond orders are of ωB97M-V's orbitals in SMD, in intrinsic atomic orbitals that are built on the free atoms' Hartree–Fock orbitals. The frontier levels are that calculation's too, where the lowest empty one is often a diffuse state, and the dipole is about the centre of mass.", "tests": "Of 464 species that were searched again with twice the starts, 13 came out over 14 kJ/mol lower with outer waters, which is 2.5 powers of ten in a constant, and 13 as much higher. The largest fall was 25 kJ/mol. Of 925 searches of outer waters on ions that had several, 1 ended over 25 kJ/mol above their middle one, or the lower of two. Such a stray is left out, but wouldn't be noticed in a complex with a ligand, which nearly always has only one. In 189 reactions with no outer waters, ωB97M-V/def2-QZVPPD was 2.9 kJ/mol from the main method on average (4.2% of their free energies' mean size). In 189 reactions with no outer waters, ωB97M-V by Psi4 was 0.9 kJ/mol from the main method on average (1.3% of their free energies' mean size).", "runs": "The runs below include those on rival forms, whose warnings needn't apply to the forms that are used."}, "results": [{"model": "with 12 outer waters", "equation": "[PbCl(H₂O)₃]⁺ + Cl⁻ ⇌ [PbCl₂(H₂O)] + 2 H₂O", "known_error": "Against 553 binding constants that were measured, or follow from measured constants, ωB97M-V's values with 12 outer waters were 2.5 powers of ten off on average (50% of their mean size), with a mean error of +1.8. The other methods' average misses were: PBE0-D3(BJ) 3.3, r²SCAN-D4 2.9, CCSD(T) 2.5 (on 131). Between like-charged cases that differ only in the ion or the ligand, the 2741 changes were off by 67% of their measured mean size, and 92% of the 1754 of a power of ten or more had the right sign. Within one oxidation state, the 2708 changes were off by 67% of their measured mean size, and 92% of the 1736 of a power of ten or more had the right sign. The check of ωB97M-V, whose marks were 2 powers of ten, 50% and 85%, was missed. For the 270 with a ligand that we class, like this one, as binding by one donor, the mean error was +0.3, with a standard deviation of 1.9. For the 47 with this case's charges, the mean error was +0.0, with a standard deviation of 2.1. For the 24 with this ion, the mean error was +0.6, with a standard deviation of 2.6. For the 39 with this ligand, the mean error was −1.0, with a standard deviation of 2.0.", "scatter": "Independent searches of one solute's outer waters scatter by about 6 kJ/mol, which here is a standard deviation of about 1.5 in the value.", "log₁₀ K of binding": {"ωB97M-V": -2.6, "PBE0-D3(BJ)": -0.6, "r²SCAN-D4": -2.4, "CCSD(T)": -0.7}, "agreement": "The 4 methods agree in sign, and span 2.0, or 77% of ωB97M-V's value. They share the structures and the model of the water, whose errors aren't in that spread."}, {"model": "with no outer waters", "equation": "[PbCl(H₂O)₃]⁺ + Cl⁻ ⇌ [PbCl₂(H₂O)] + 2 H₂O", "known_error": "Against 553 binding constants that were measured, or follow from measured constants, ωB97M-V's values with no outer waters were 9.3 powers of ten off on average (185% of their mean size), with a mean error of +9.3. The other methods' average misses were: PBE0-D3(BJ) 10.0, r²SCAN-D4 10.1, LC-ωPBE-D3(BJ) 10.4, CCSD(T) 9.1 (on 188). Between like-charged cases that differ only in the ion or the ligand, the 2741 changes were off by 121% of their measured mean size, and 93% of the 1754 of a power of ten or more had the right sign. Within one oxidation state, the 2708 changes were off by 120% of their measured mean size, and 93% of the 1736 of a power of ten or more had the right sign. The check of ωB97M-V, whose marks were 2 powers of ten, 50% and 85%, was missed. For the 270 with a ligand that we class, like this one, as binding by one donor, the mean error was +6.9, with a standard deviation of 5.1. For the 47 with this case's charges, the mean error was +7.4, with a standard deviation of 4.2. For the 24 with this ion, the mean error was +7.2, with a standard deviation of 5.2. For the 39 with this ligand, the mean error was +8.3, with a standard deviation of 4.2.", "log₁₀ K of binding": {"ωB97M-V": 8.6, "PBE0-D3(BJ)": 9.8, "r²SCAN-D4": 9.2, "LC-ωPBE-D3(BJ)": 9.4, "CCSD(T)": 10.5}, "agreement": "The 5 methods agree in sign, and span 1.9, or 22% of ωB97M-V's value. They share the structures and the model of the water, whose errors aren't in that spread.", "in_another_continuum": {"ωB97M-V in C-PCM": 6.7}}], "free_energy's_parts_kJ_per_mol": {"ωB97M-V energy in a vacuum": -466.2, "ωB97M-V SMD solvation": 443.0, "B3LYP-D4 nuclear motion, with spin and symmetry": -25.8, "total with no outer waters": -49.0, "ωB97M-V change to the model with outer waters": 63.6, "total with 12 outer waters": 14.6}, "species": [{"species": "[PbCl(H₂O)₃]⁺", "spin": "singlet", "coordination_number": 4, "shape": "distorted seesaw", "bonds_to_the_centre": [{"donor": "Cl", "B3LYP-D4_lengths_Å": [2.64], "ωB97M-V_bond_orders": [0.65]}, {"donor": "H₂O", "B3LYP-D4_lengths_Å": [2.508, 2.611, 2.623], "ωB97M-V_bond_orders": [0.26, 0.21, 0.2]}], "ωB97M-V_charges_e": {"Pb": 1.26, "Cl": -0.62, "H₂O, on average": 0.12}, "most_positive_proton": {"on": "O", "ωB97M-V_charge_e": 0.431, "B3LYP-D4_bond_length_Å": 0.972}, "ωB97M-V_levels_eV": {"highest filled": -10.1, "lowest empty": 0.521}, "ωB97M-V_dipole_D": 12.96, "ωB97M-V_SMD_solvation_energy_kJ_per_mol": -381.3, "CCSD_T1_diagnostic": 0.0123, "B3LYP-D4_zero_point_energy_kJ_per_mol": 187.9, "symmetry_number": 1, "searched": {"relaxations by the learned potential": 264, "constitutions ranked by DFT": 11, "forms that DFT began to relax": 7}, "other_forms": [{"form": "[PbCl(H₂O)₄]⁺", "spin": "singlet", "shape": "square pyramidal", "donors": {"Cl": 1, "H₂O": 4}, "free_energy_above_it_with_no_outer_waters_kJ_per_mol": {"ωB97M-V": 6.5, "PBE0-D3(BJ)": 6.5, "r²SCAN-D4": 5.3, "LC-ωPBE-D3(BJ)": 8.0}}, {"form": "[PbCl(H₂O)₂]⁺", "spin": "singlet", "shape": "trigonal pyramidal", "donors": {"Cl": 1, "H₂O": 2}, "free_energy_above_it_with_no_outer_waters_kJ_per_mol": {"ωB97M-V": -1.5, "PBE0-D3(BJ)": -2.1, "r²SCAN-D4": 1.5, "LC-ωPBE-D3(BJ)": -4.2}}], "forms_compared_with_outer_waters": {"about": "Each is from its own search, and as DFT left it. Their free energies are by ωB97M-V and the learned potential's vibrations, and are unsure by about 10 kJ/mol. ", "forms": [{"form": "[PbCl(H₂O)₃]⁺", "spin": "singlet", "shape": "seesaw", "donors": {"Cl": 1, "H₂O": 3}, "free_energy_kJ_per_mol": 0}, {"form": "[PbCl(H₂O)₄]⁺", "spin": "singlet", "shape": "square pyramidal", "donors": {"Cl": 1, "H₂O": 4}, "free_energy_kJ_per_mol": 8}]}, "its_clusters_with_outer_waters": [{"hydrogen_bonds_given_to_the_outer_waters": 6, "hydrogen_bonds_taken_from_them": 3, "ωB97M-V_charge_on_them_e": 0.29, "B3LYP-D4_bonds_to_the_centre_Å": {"Cl": [2.735], "H₂O": [2.427, 2.576, 2.59]}, "ωB97M-V_chemical_potential_less_that_with_no_outer_waters_kJ_per_mol": -8.4}]}, {"species": "Cl⁻", "spin": "singlet", "ωB97M-V_most_negative_donor's_charge_e": -1.0, "ωB97M-V_levels_eV": {"highest filled": -8.9, "lowest empty": 2.17}, "ωB97M-V_dipole_D": 0.0, "ωB97M-V_SMD_solvation_energy_kJ_per_mol": -269.7, "CCSD_T1_diagnostic": 0.0066, "B3LYP-D4_zero_point_energy_kJ_per_mol": 0.0, "symmetry_number": 1, "its_clusters_with_outer_waters": [{"hydrogen_bonds_given_to_the_outer_waters": 0, "hydrogen_bonds_taken_from_them": 4, "ωB97M-V_charge_on_them_e": -0.25, "ωB97M-V_chemical_potential_less_that_with_no_outer_waters_kJ_per_mol": -32.2}, {"hydrogen_bonds_given_to_the_outer_waters": 0, "hydrogen_bonds_taken_from_them": 4, "ωB97M-V_charge_on_them_e": -0.27, "ωB97M-V_chemical_potential_less_that_with_no_outer_waters_kJ_per_mol": -30.5}, {"hydrogen_bonds_given_to_the_outer_waters": 0, "hydrogen_bonds_taken_from_them": 4, "ωB97M-V_charge_on_them_e": -0.26, "ωB97M-V_chemical_potential_less_that_with_no_outer_waters_kJ_per_mol": -31.9}]}, {"species": "[PbCl₂(H₂O)]", "spin": "singlet", "coordination_number": 3, "shape": "trigonal pyramidal", "bonds_to_the_centre": [{"donor": "Cl", "B3LYP-D4_lengths_Å": [2.659, 2.661], "ωB97M-V_bond_orders": [0.62, 0.62]}, {"donor": "H₂O", "B3LYP-D4_lengths_Å": [2.533], "ωB97M-V_bond_orders": [0.24]}], "ωB97M-V_charges_e": {"Pb": 1.13, "Cl, on average": -0.63, "H₂O": 0.13}, "most_positive_proton": {"on": "O", "ωB97M-V_charge_e": 0.43, "B3LYP-D4_bond_length_Å": 0.972}, "ωB97M-V_levels_eV": {"highest filled": -9.562, "lowest empty": 0.513}, "ωB97M-V_dipole_D": 13.11, "ωB97M-V_SMD_solvation_energy_kJ_per_mol": -146.4, "CCSD_T1_diagnostic": 0.0132, "B3LYP-D4_zero_point_energy_kJ_per_mol": 66.1, "symmetry_number": 1, "searched": {"relaxations by the learned potential": 264, "constitutions ranked by DFT": 16, "forms that DFT began to relax": 8}, "other_forms": [{"form": "[PbCl₂(H₂O)₂]", "spin": "singlet", "shape": "seesaw", "donors": {"Cl": 2, "H₂O": 2}, "free_energy_above_it_with_no_outer_waters_kJ_per_mol": {"ωB97M-V": 1.8, "PBE0-D3(BJ)": 3.0, "r²SCAN-D4": 0.2, "LC-ωPBE-D3(BJ)": 3.8}}, {"form": "[PbCl₂]", "spin": "singlet", "shape": "bent", "donors": {"Cl": 2}, "free_energy_above_it_with_no_outer_waters_kJ_per_mol": {"ωB97M-V": 9.4, "PBE0-D3(BJ)": 8.7, "r²SCAN-D4": 14.5, "LC-ωPBE-D3(BJ)": 7.6}}], "B3LYP-D4_harmonic_wavenumbers_cm⁻¹": "83 86 94 120 200 208 229 411 496 1568 3737 3814", "B3LYP-D4_atoms_Å": "Pb 0.000 0.000 0.000; Cl 0.760 -0.710 -2.449; Cl -2.432 0.760 -0.760; O 0.701 2.358 -0.605; H 1.659 2.479 -0.492; H 0.293 3.005 -0.004", "forms_compared_with_outer_waters": {"about": "Each is from its own search, and as DFT left it. Their free energies are by ωB97M-V and the learned potential's vibrations, and are unsure by about 10 kJ/mol. ", "forms": [{"form": "[PbCl₂(H₂O)]", "spin": "singlet", "shape": "trigonal pyramidal", "donors": {"Cl": 2, "H₂O": 1}, "free_energy_kJ_per_mol": 0}, {"form": "[PbCl₂(H₂O)₃]", "spin": "singlet", "shape": "square pyramidal", "donors": {"Cl": 2, "H₂O": 3}, "free_energy_kJ_per_mol": 1}, {"form": "[PbCl₂(H₂O)₂]", "spin": "singlet", "shape": "seesaw", "donors": {"Cl": 2, "H₂O": 2}, "free_energy_kJ_per_mol": 6}]}, "its_clusters_with_outer_waters": [{"hydrogen_bonds_given_to_the_outer_waters": 2, "hydrogen_bonds_taken_from_them": 4, "ωB97M-V_charge_on_them_e": -0.02, "B3LYP-D4_bonds_to_the_centre_Å": {"Cl": [2.687, 2.734], "H₂O": [2.433]}, "ωB97M-V_chemical_potential_less_that_with_no_outer_waters_kJ_per_mol": 5.6}], "the_first_cluster's_B3LYP-D4_atoms_Å": "Pb 0.000 0.000 0.000; Cl 0.227 -0.127 -2.674; Cl -2.729 -0.146 -0.073; O -0.064 2.428 -0.145; H 0.791 2.805 0.222; H -0.776 2.824 0.441; O -1.869 3.624 1.397; H -2.359 2.948 1.919; H -2.526 3.975 0.738; O 2.466 5.091 -1.527; H 1.564 4.878 -1.873; H 2.482 6.056 -1.437; O -5.917 2.615 2.489; H -5.009 2.231 2.544; H -6.128 2.889 3.395; O -1.876 6.219 -1.644; H -1.550 6.812 -0.951; H -2.566 5.661 -1.202; O -6.026 4.694 0.710; H -6.018 3.944 1.357; H -6.776 4.514 0.123; O -3.590 4.454 -0.508; H -4.496 4.566 -0.127; H -3.630 3.659 -1.101; O -0.059 4.259 -2.270; H -0.691 4.984 -2.034; H -0.115 3.617 -1.527; O -3.597 2.247 -2.097; H -2.846 2.312 -2.739; H -3.346 1.511 -1.504; O -3.342 1.581 2.538; H -3.186 0.940 1.811; H -3.069 1.124 3.349; O 2.078 3.681 0.839; H 2.292 4.248 0.060; H 1.527 4.248 1.429; O 0.253 5.023 2.444; H 0.141 5.970 2.270; H -0.569 4.598 2.098; O -1.443 2.416 -3.804; H -0.940 3.143 -3.366; H -0.951 1.611 -3.545"}], "run_times": ["a search by a learned potential (OrbMol-v2, with a cheap continuum), with single points by B3LYP-D4 in C-PCM water in PySCF, 3 runs (3 to 17 atoms): 18 to 82 s each on 8 vCPUs (AMD EPYC, Intel Xeon).", "relaxation of the likeliest forms by B3LYP-D4 in C-PCM water, in PySCF, 5 runs (11 to 20 atoms): 85 to 318 s each on 8 vCPUs (AMD EPYC).", "a search by a learned potential (OrbMol-v2, with a cheap continuum), with single points and forces by B3LYP-D4 in C-PCM water in PySCF, 2 runs (18 to 20 atoms): 211 to 246 s each on 8 vCPUs (AMD EPYC, Intel Xeon).", "relaxation of the likeliest forms by B3LYP-D4 in C-PCM water, in PySCF (3 atoms): 17 s on 4 vCPUs (AMD EPYC).", "vibrations by B3LYP-D4 in C-PCM water, in PySCF, 7 runs (3 to 11 atoms): 5 to 234 s each on 4 vCPUs (AMD EPYC).", "def2-TZVPD single points in PySCF, in four functionals in SMD water, and in ωB97M-V also in C-PCM and a vacuum, 11 runs (1 to 17 atoms): 9 to 269 s each on 4 vCPUs (AMD EPYC).", "vibrations by B3LYP-D4 in C-PCM water, in PySCF (14 atoms): 169 s on 16 vCPUs (AMD EPYC).", "a search for forms with more bound waters by a learned potential (OrbMol-v2, with a cheap continuum), with single points by B3LYP-D4 in C-PCM water in PySCF, 2 runs (15 to 20 atoms): 60 to 72 s each on 8 vCPUs (AMD EPYC, Intel Xeon).", "a search of outer waters by a learned potential (OrbMol-v2, with a cheap continuum), 9 runs (37 to 53 atoms): 419 to 1,168 s each on 32 vCPUs (AMD EPYC, Intel Xeon).", "relaxation with outer waters by B3LYP-D4 in C-PCM water, in PySCF, 9 runs (37 to 53 atoms): 310 to 1,397 s each on 16 vCPUs (AMD EPYC, Intel Xeon).", "def2-TZVPD single points in PySCF, in three functionals in SMD water, 6 runs (42 to 53 atoms): 515 to 1,036 s each on 16 vCPUs (AMD EPYC, Intel Xeon).", "vibrations with outer waters by B3LYP-D4 in C-PCM water, in PySCF, 6 runs (37 to 47 atoms): 642 to 1,390 s each on 32 vCPUs (AMD EPYC, Intel Xeon).", "single point by B3LYP-D4 in C-PCM water, in PySCF (1 atoms): 11 s on 4 vCPUs (AMD EPYC).", "def2-TZVPD single points in PySCF, in three functionals in SMD water, 3 runs (37 atoms): 535 to 639 s each on 8 vCPUs (AMD EPYC, Intel Xeon)."]}